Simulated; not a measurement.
{"formula": "SrCd2Sb2", "space_group": "P-3m1", "property": "relaxed structure and ground state", "method": {"name": "PBE", "program": "VASP 6.6.1", "in_general": "The crystal is relaxed with density functional theory in VASP, a plane-wave PAW code, using PBE, a GGA functional, with spin. DFT starts from a learned potential's guess (PET-MAD or PET-OMat) where that lies near the starting structure, and from the starting structure too where the guess goes far. A few collinear magnetic orders are tried wherever a moment survives, and the relaxation keeps the starting symmetry unless such an order lowers it. All this is at 0 K, for perfectly ordered crystals, without zero-point energy, spin–orbit coupling, a Hubbard U or long-range dispersion forces. VASP gives the energies, forces and stresses, and our own optimiser moves the atoms and the cell, with the stress corrected for the finite cutoff."}, "structure": {"cell": {"a": 4.798, "c": 7.875}, "sites": [["Sr", "1a", 0, 0, 0], ["Cd", "2d", "1/3", "2/3", 0.3674], ["Sb", "2d", "1/3", "2/3", 0.75]], "relaxed_in": "PBE", "starting_structure": "a measured one from the Crystallography Open Database", "before_relaxation": {"space_group": "P-3m1", "cell": {"a": 4.709, "c": 7.822}, "sites": [["Sr", "1a", 0, 0, 0], ["Cd", "2d", "1/3", "2/3", 0.3692], ["Sb", "2d", "1/3", "2/3", 0.7492]]}}, "values": {"volume_Å3_per_atom": 31.41, "density_g_per_cm3": 5.88, "formation_energy_eV_per_atom": -0.516, "band_gap_eV": 0.0, "magnetic_order": "none"}, "measured": ["Measured at an unlisted temperature: a = 4.709 Å and c = 7.822 Å (Zeitschrift für Naturforschung B 33, 382, 1978; COD 7221362). The relaxed volume is 4.5% larger. In the measured cell, the relaxed fractional coordinates put every atom within 0.02 Å of its measured place."], "notes_on_the_results": {"notes": ["Relaxed SrCd₂Sb₂: space group P-3m1, 5 atoms in the primitive cell, 31.41 Å³ per atom, 5.88 g/cm³", "Neighbours: Sr has 6 Sb at 3.40 Å and 6 Cd at 4.01 Å. Cd has 4 Sb (3 at 2.92 and 1 at 3.01 Å), 3 Cd at 3.47 Å and 3 Sr at 4.01 Å. Sb has 4 Cd (3 at 2.92 and 1 at 3.01 Å) and 3 Sr at 3.40 Å.", "Formation energy: −0.516 eV per atom, from fcc Sr (space group Fm-3m), hcp Cd (space group P6_3/mmc) and rhombohedral Sb (space group R-3m).", "Magnetism: no moments. No lower state came from starting with parallel spins.", "Band gap (PBE): none, as the valence and conduction bands overlap, by at least 0.08 eV. The density of states at the Fermi level, averaged over about 0.1 eV, is under 0.02 per eV per atom."]}, "run_times": {"this_calculation": ["VASP, PBE single point, 4 runs (5 atoms): from 17 s (196 k-points, light settings) to 35 s (375 k-points) on 16 vCPUs, summing to 1.8 min.", "The learned potential PET-OMat, finite-difference Hessian to precondition DFT's relaxation, 2 runs (5 atoms): 8 to 9 s each on 4 vCPUs (AMD EPYC).", "VASP, PBE relaxation, 2 runs (5 atoms, 3 steps): 36 s (75 k-points) and 45 s (144 k-points) on 16 vCPUs (AMD EPYC).", "VASP, PBE single point with band energies (5 atoms, 320 k-points, bands at 445 k-points): 4.7 min on 16 vCPUs (AMD EPYC).", "Together these used 2.1 vCPU-hours."]}}